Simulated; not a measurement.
{"formula": "BaZnGeO4", "space_group": "P6_3", "property": "electric field gradients and quadrupole couplings", "method": {"name": "r²SCAN", "program": "dft", "known_error": "In our tests on 74 crystals, 83 quadrupole couplings of various elements lay typically 10% from the measured ones, and within 25% four times in five, though small ones can be far off."}, "notes": ["The gradients are for atoms at rest. Vzz is the tensor's principal value of largest size. A coupling is the size of eQVzz/h, for the isotope's tabulated quadrupole moment Q (Stone, IAEA, INDC(NDS)-0833, 2021). A site's number counts its element's sites in the structure's order.", "The remaining notes are on the crystal's structure and ground state.", "The gap in r²SCAN is typically 20 to 30% too narrow, by our tests."], "structure": {"cell": {"a": 9.326, "c": 8.85}, "sites": [["Ba", "2a", 0, 0, 0.0021], ["Ba", "2b", "1/3", "2/3", 0], ["Ba", "2b", "1/3", "2/3", 0.471], ["Zn", "6c", 0.0082, 0.3407, 0.1773], ["Ge", "6c", 0.0138, 0.3308, 0.7798], ["O", "6c", 0.0869, 0.3628, 0.9665], ["O", "6c", 0.1018, 0.5701, 0.2427], ["O", "6c", 0.1093, 0.8843, 0.2587], ["O", "6c", 0.1909, 0.4189, 0.6648]], "relaxed_in": "r²SCAN", "starting_structure": "a calculated one from the Alexandria database"}, "values": {"sites": {"Ba1": {"Vzz_1e21_V_per_m2": -13.4, "asymmetry": 0.0, "isotope": "137Ba", "quadrupole_coupling_size_MHz": 76.4, "highest_NQR_line_MHz": 38.2}, "Ba2": {"Vzz_1e21_V_per_m2": 13.0, "asymmetry": 0.0, "isotope": "137Ba", "quadrupole_coupling_size_MHz": 74.1, "highest_NQR_line_MHz": 37.0}, "Ba3": {"Vzz_1e21_V_per_m2": -17.0, "asymmetry": 0.0, "isotope": "137Ba", "quadrupole_coupling_size_MHz": 97.2, "highest_NQR_line_MHz": 48.6}, "Zn": {"Vzz_1e21_V_per_m2": 3.01, "asymmetry": 0.4, "Vzz_axis": "towards a neighbouring O", "isotope": "67Zn", "quadrupole_coupling_size_MHz": 8.88, "highest_NQR_line_MHz": 2.59}, "Ge": {"Vzz_1e21_V_per_m2": -1.87, "asymmetry": 0.43, "isotope": "73Ge", "quadrupole_coupling_size_MHz": 8.88, "highest_NQR_line_MHz": 1.46}, "O1": {"Vzz_1e21_V_per_m2": 9.13, "asymmetry": 0.24, "isotope": "17O", "quadrupole_coupling_size_MHz": 5.65, "highest_NQR_line_MHz": 1.68}, "O2": {"Vzz_1e21_V_per_m2": 8.83, "asymmetry": 0.47, "isotope": "17O", "quadrupole_coupling_size_MHz": 5.47, "highest_NQR_line_MHz": 1.58}, "O3": {"Vzz_1e21_V_per_m2": 8.9, "asymmetry": 0.43, "isotope": "17O", "quadrupole_coupling_size_MHz": 5.51, "highest_NQR_line_MHz": 1.6}, "O4": {"Vzz_1e21_V_per_m2": 8.23, "asymmetry": 0.47, "isotope": "17O", "quadrupole_coupling_size_MHz": 5.1, "highest_NQR_line_MHz": 1.47}}}, "ground_state": {"method": "r²SCAN", "program": "dft", "energy_above_hull_meV_per_atom": 17, "magnetic_order": "none"}, "run_times": {"this_property": ["r²SCAN single point with electric field gradients (42 atoms, 80 k-points): 38 s on 16 vCPUs (AMD EPYC)."]}}